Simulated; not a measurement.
{"material": "amorphous SiO₂/largely crystalline HfO₂ with an oxide layer of 75% In and 25% Mg", "family": "dipole layers between amorphous silica and largely crystalline hafnia", "design": {"dopant": "Mg", "codopant": "In", "share": 75}, "added_cations_1e14_per_cm2": {"In": 5.44, "Mg": 1.81}, "method": "Learned potentials made this structure. NEP89 quenched the two films, and PET-MAD relaxed them, and then, with every mass set to 25 u, melted the middle of the stack at 5000 K, held it at 3200 K for 4.5 ps, cooled it to 1400 K in 9 ps and then to 100 K, and relaxed it. r²SCAN at 500 eV (PAW, Γ point, dipole correction) then relaxed it for up to 12 steps, towards 0.12 eV/Å. Atoms tagged 0 stayed where the potentials put them, and those tagged 2 moved as one body. The undoped stacks' and crystalline oxides' values were calculated beforehand in the DFT code, with the same PAW files. A threshold shift is the vacuum step of a blank, which is the same stack with a layer of HfO₂, less this stack's.", "check_against_measurements": "This method missed its check: for six elements, differences between mean shifts were 0.32 V off, where 0.25 was allowed and predicting no change gives 0.44. That supports a large change's direction, and not its size. The other quantities are unchecked. No measured shift was compared for In.", "limits": "There is no silicon channel, gate metal or fixed charge, and the layer was put at the interface by hand. The potentials have no explicit long-range electrostatics. PET-MAD's energies favour large dipoles more than r²SCAN's do, so it probably exaggerates differences between layers. The slab's free faces can set its gap. The melt's height is fixed by an assumed volume for each oxide, which the added thickness mostly repeats.", "note": "This is one small glass. Its step scatters from glass to glass by 0.6 to 1.2 V, depending on the layer, so only the mean of many is a prediction. A state's shares are as the DFT code divides it among the atoms, and another division would give other shares.", "zero_of_the_shifts": "The blank only adds HfO₂ to HfO₂, which should shift nothing, yet its vacuum step lies 0.26 ± 0.05 V from that of the stack with no layer, for an unknown cause. So the zero of these shifts is unsure by about that much, and those from the blank were mostly more negative than the measured ones.", "threshold_shift_of_all_cells_V": {"mean": -0.276, "standard_error": 0.065, "cells": 128, "mean_from_the_stack_with_no_layer": -0.012}, "r2SCAN": {"vacuum_step_hafnia_less_silica_eV": -1.699, "slab_gap_eV": 2.937, "highest_filled_state_shares": {"Si": 0.04, "O": 0.95, "Hf": 0.0, "In": 0.0, "Mg": 0.01}, "lowest_empty_state_shares": {"Si": 0.02, "O": 0.57, "Hf": 0.09, "In": 0.31, "Mg": 0.02}, "threshold_shift_V": 0.083, "largest_force_left_eV_per_angstrom": 0.147, "dopants": {"In": {"effective_coordination_number": 5.11, "oxygen_bond_angstrom": 2.164, "share_of_its_oxygens_on_Si": 0.25, "share_of_its_oxygens_on_Hf": 0.79}, "Mg": {"effective_coordination_number": 4.34, "oxygen_bond_angstrom": 2.024, "share_of_its_oxygens_on_Si": 0.44, "share_of_its_oxygens_on_Hf": 0.78}}, "Si_O_Si_bridges": 42, "oxygens_on_one_Si": 12, "O_O_bonds": 0}, "structure_from_the_learned_potentials": {"cell_angstrom": [10.5, 10.5, 29.0], "elements": "Si O Si O O O O O O Si O O O O Si Si O Si O Si O O O O Si O Si Si O O Si O O Si Si Si O O O Si O Si O O O Si Si Si Si O O O O O O O O O O O Si Si O O Si O O Si O O O O Hf O O O O O O O O O O O Hf Hf Hf O Hf O O O O O Hf Hf O O Hf O Hf O O O Hf O O O O Hf Hf O O Hf O O O O Hf Hf O O Hf Hf O O Hf O O Hf O O O Hf Hf O O O Hf O Hf O Hf O In In O In O Mg O In O In O O Mg O O In O O O", "tags": "1110101011001010111000011000011000001001101011011110011011100010000111001111212221121112122211122121222212112221222121112112111221111221122122221111111111111111111", "positions_angstrom": [[4.902, 9.424, 11.306], [0.034, 0.828, 10.518], [1.059, 8.12, 13.208], [9.895, 1.526, 6.307], [5.578, 4.259, 17.634], [2.95, 8.216, 5.584], [0.648, 9.22, 16.061], [3.954, 6.67, 9.009], [4.348, 3.2, 19.674], [4.357, 4.506, 18.723], [7.539, 0.433, 5.538], [5.524, 9.154, 5.509], [1.335, 7.051, 11.995], [8.316, 4.594, 7.95], [7.753, 9.556, 11.584], [4.426, 3.384, 8.832], [3.422, 1.927, 12.758], [6.962, 5.323, 8.665], [2.139, 2.245, 10.533], [0.412, 2.685, 6.849], [1.203, 8.597, 7.496], [1.874, 0.763, 8.474], [1.94, 2.366, 6.433], [7.314, 5.632, 10.229], [8.198, 6.346, 11.378], [10.326, 4.081, 6.284], [7.068, 9.426, 5.98], [8.041, 10.284, 8.579], [0.317, 2.795, 8.478], [6.342, 6.782, 8.141], [10.439, 0.368, 12.105], [9.375, 7.399, 7.53], [2.1, 6.208, 7.079], [9.219, 7.242, 5.912], [4.06, 9.236, 6.239], [2.875, 1.327, 7.284], [3.968, 0.72, 20.023], [3.12, 4.274, 8.504], [8.546, 5.795, 5.587], [7.062, 5.908, 14.236], [6.275, 9.812, 12.167], [1.636, 7.568, 6.306], [8.089, 7.962, 11.467], [5.764, 4.244, 8.479], [4.012, 6.624, 15.627], [3.599, 1.806, 11.153], [8.265, 1.59, 6.415], [5.101, 7.763, 8.697], [0.546, 6.734, 10.618], [4.566, 2.897, 10.392], [7.732, 10.204, 10.109], [0.289, 7.352, 5.38], [3.415, 0.221, 6.24], [9.74, 5.905, 11.098], [5.505, 8.59, 10.012], [9.588, 9.929, 8.243], [7.541, 9.083, 16.416], [3.987, 8.472, 12.142], [8.898, 10.382, 12.398], [7.849, 1.303, 7.994], [10.303, 8.498, 8.293], [2.657, 5.803, 8.553], [1.468, 5.878, 9.639], [7.112, 9.356, 7.612], [8.732, 4.411, 6.406], [4.313, 8.902, 7.79], [8.168, 8.371, 5.378], [1.019, 1.68, 9.515], [0.81, 9.546, 12.52], [0.052, 8.067, 9.833], [4.19, 2.051, 7.93], [7.878, 3.098, 5.913], [2.019, 2.284, 14.116], [4.332, 8.568, 19.425], [0.72, 1.662, 15.871], [9.662, 9.32, 18.126], [0.738, 4.331, 23.621], [9.564, 6.616, 17.879], [4.239, 4.331, 23.621], [0.738, 9.58, 23.622], [9.49, 1.922, 21.612], [0.759, 0.968, 19.718], [2.073, 6.834, 17.942], [7.739, 9.579, 23.621], [0.754, 0.192, 17.521], [0.731, 5.224, 18.126], [4.115, 10.319, 18.253], [4.24, 9.579, 23.621], [2.444, 2.266, 19.513], [5.99, 9.897, 21.802], [5.987, 1.924, 21.612], [9.49, 9.896, 21.801], [7.95, 0.851, 19.941], [6.066, 7.246, 14.124], [9.469, 7.788, 19.572], [2.488, 8.429, 23.192], [4.236, 7.139, 23.559], [10.269, 7.434, 14.036], [9.49, 3.18, 23.194], [2.878, 4.358, 17.981], [4.24, 5.764, 22.091], [7.741, 4.33, 23.622], [7.742, 7.138, 23.562], [4.24, 1.89, 23.568], [7.831, 10.366, 18.123], [2.489, 4.649, 21.803], [7.53, 8.759, 19.403], [7.73, 3.383, 19.362], [9.49, 4.644, 21.799], [5.99, 3.179, 23.195], [9.49, 8.429, 23.192], [7.464, 2.055, 16.003], [0.739, 7.138, 23.565], [4.241, 0.517, 22.096], [2.483, 7.175, 21.608], [2.669, 1.273, 17.788], [0.74, 1.889, 23.567], [1.022, 5.515, 16.087], [5.972, 7.835, 16.083], [9.354, 2.636, 15.969], [2.491, 1.927, 21.613], [4.494, 9.108, 16.515], [6.009, 7.442, 19.576], [2.489, 3.181, 23.196], [0.745, 3.496, 19.346], [2.244, 9.362, 18.129], [2.254, 7.857, 19.619], [5.99, 4.647, 21.803], [5.99, 7.172, 21.61], [9.447, 2.379, 19.524], [7.748, 6.196, 19.957], [0.699, 6.161, 19.954], [4.49, 5.825, 19.719], [7.74, 0.514, 22.094], [0.739, 5.766, 22.092], [9.498, 3.996, 17.458], [5.948, 0.685, 18.103], [7.739, 1.888, 23.564], [0.741, 0.517, 22.095], [6.155, 4.648, 14.585], [7.742, 5.764, 22.092], [9.492, 7.172, 21.61], [5.989, 8.43, 23.191], [2.49, 9.901, 21.804], [5.733, 3.046, 15.779], [2.474, 8.061, 16.276], [6.323, 6.768, 17.711], [9.42, 7.988, 16.117], [9.364, 3.804, 14.454], [6.127, 2.135, 19.639], [7.861, 5.741, 12.839], [3.004, 4.834, 15.772], [1.826, 4.217, 13.932], [0.06, 5.361, 14.2], [3.713, 2.897, 15.422], [7.99, 6.395, 15.516], [4.111, 7.392, 13.639], [2.326, 8.001, 14.187], [4.154, 0.308, 10.823], [7.718, 5.086, 18.098], [0.626, 8.716, 20.155], [9.388, 1.284, 17.76], [0.503, 1.545, 13.048]]}, "structure_after_r2SCAN": {"cell_angstrom": [10.5, 10.5, 29.0], "elements": "Si O Si O O O O O O Si O O O O Si Si O Si O Si O O O O Si O Si Si O O Si O O Si Si Si O O O Si O Si O O O Si Si Si Si O O O O O O O O O O O Si Si O O Si O O Si O O O O Hf O O O O O O O O O O O Hf Hf Hf O Hf O O O O O Hf Hf O O Hf O Hf O O O Hf O O O O Hf Hf O O Hf O O O O Hf Hf O O Hf Hf O O Hf O O Hf O O O Hf Hf O O O Hf O Hf O Hf O In In O In O Mg O In O In O O Mg O O In O O O", "tags": "1110101011001010111000011000011000001001101011011110011011100010000111001111212221121112122211122121222212112221222121112112111221111221122122221111111111111111111", "positions_angstrom": [[4.874, 9.424, 11.192], [-0.094, 0.941, 10.435], [0.944, 8.317, 13.073], [9.895, 1.526, 6.307], [5.368, 4.598, 17.48], [2.95, 8.216, 5.584], [0.472, 9.605, 15.805], [3.954, 6.67, 9.009], [4.116, 3.685, 19.549], [4.151, 4.939, 18.542], [7.539, 0.433, 5.538], [5.524, 9.154, 5.509], [1.275, 7.067, 12.028], [8.316, 4.594, 7.95], [7.697, 9.594, 11.573], [4.426, 3.384, 8.832], [3.406, 1.911, 12.725], [6.957, 5.329, 8.631], [2.122, 2.22, 10.528], [0.412, 2.685, 6.849], [1.203, 8.597, 7.496], [1.874, 0.763, 8.474], [1.94, 2.366, 6.433], [7.321, 5.702, 10.176], [8.145, 6.396, 11.372], [10.326, 4.081, 6.284], [7.068, 9.426, 5.98], [8.041, 10.284, 8.579], [0.317, 2.795, 8.478], [6.326, 6.766, 8.066], [10.321, 0.489, 12.006], [9.375, 7.399, 7.53], [2.1, 6.208, 7.079], [9.219, 7.242, 5.912], [4.06, 9.236, 6.239], [2.875, 1.327, 7.284], [3.811, 1.189, 19.713], [3.12, 4.274, 8.504], [8.546, 5.795, 5.587], [6.894, 5.981, 14.186], [6.2, 9.786, 12.14], [1.636, 7.568, 6.306], [8.1, 8.015, 11.466], [5.764, 4.244, 8.479], [3.816, 6.884, 15.406], [3.596, 1.804, 11.123], [8.265, 1.59, 6.415], [5.108, 7.747, 8.66], [0.523, 6.725, 10.618], [4.546, 2.93, 10.397], [7.693, 10.227, 10.099], [0.289, 7.352, 5.38], [3.415, 0.221, 6.24], [9.714, 5.927, 11.183], [5.564, 8.58, 9.953], [9.588, 9.929, 8.243], [7.327, 9.46, 16.036], [3.862, 8.47, 11.898], [8.797, 10.488, 12.383], [7.849, 1.303, 7.994], [10.303, 8.498, 8.293], [2.657, 5.803, 8.553], [1.478, 5.874, 9.67], [7.112, 9.356, 7.612], [8.732, 4.411, 6.406], [4.313, 8.902, 7.79], [8.168, 8.371, 5.378], [1.003, 1.693, 9.492], [0.689, 9.628, 12.214], [0.027, 8.04, 9.826], [4.19, 2.051, 7.93], [7.878, 3.098, 5.913], [1.958, 2.483, 13.958], [4.087, 9.037, 19.158], [0.581, 2.029, 15.66], [9.352, 9.817, 17.749], [0.525, 4.841, 23.307], [9.396, 7.092, 17.597], [4.027, 4.841, 23.307], [0.526, 10.09, 23.308], [9.278, 2.432, 21.298], [0.582, 1.434, 19.517], [1.854, 7.232, 17.625], [7.526, 10.089, 23.307], [0.562, 0.571, 17.263], [0.51, 5.653, 17.824], [3.9, 10.771, 17.974], [4.028, 10.09, 23.307], [2.23, 2.745, 19.223], [5.777, 10.407, 21.488], [5.775, 2.434, 21.298], [9.278, 10.407, 21.487], [7.666, 1.353, 19.536], [5.85, 7.253, 13.914], [9.145, 8.32, 19.232], [2.276, 8.939, 22.878], [4.023, 7.65, 23.245], [10.164, 7.664, 13.918], [9.277, 3.69, 22.88], [2.687, 4.725, 17.792], [4.027, 6.275, 21.777], [7.529, 4.84, 23.308], [7.529, 7.648, 23.248], [4.028, 2.4, 23.254], [7.609, 10.984, 17.628], [2.276, 5.159, 21.489], [7.199, 9.309, 18.948], [7.542, 3.922, 19.086], [9.278, 5.154, 21.485], [5.777, 3.69, 22.881], [9.278, 8.939, 22.879], [7.456, 2.096, 15.876], [0.527, 7.648, 23.252], [4.028, 1.028, 21.782], [2.271, 7.685, 21.294], [2.448, 1.687, 17.536], [0.528, 2.399, 23.253], [0.912, 5.646, 15.807], [5.792, 8.168, 15.761], [9.255, 3.001, 15.727], [2.278, 2.437, 21.3], [4.348, 9.466, 16.267], [5.771, 7.954, 19.265], [2.277, 3.692, 22.882], [0.516, 3.951, 19.044], [2.073, 9.773, 17.82], [1.996, 8.276, 19.311], [5.778, 5.157, 21.49], [5.778, 7.683, 21.296], [9.228, 2.879, 19.246], [7.547, 6.743, 19.628], [0.554, 6.603, 19.666], [4.256, 6.308, 19.451], [7.528, 1.025, 21.78], [0.526, 6.277, 21.778], [9.263, 4.438, 17.153], [5.624, 1.366, 17.612], [7.527, 2.398, 23.25], [0.528, 1.027, 21.781], [6.17, 4.656, 14.694], [7.529, 6.274, 21.778], [9.28, 7.682, 21.296], [5.777, 8.94, 22.878], [2.278, 10.411, 21.49], [5.59, 3.03, 15.875], [2.357, 8.446, 16.032], [6.029, 7.181, 17.432], [9.225, 8.383, 15.828], [9.328, 4.054, 14.145], [5.919, 2.677, 19.344], [7.702, 5.794, 12.794], [2.931, 5.042, 15.595], [1.834, 4.401, 13.634], [0.08, 5.566, 13.842], [3.59, 3.08, 15.3], [7.756, 6.666, 15.431], [3.898, 7.424, 13.414], [2.244, 8.386, 13.99], [4.188, 0.341, 10.727], [7.497, 5.581, 17.734], [0.359, 9.18, 19.731], [9.307, 1.758, 17.541], [0.442, 1.617, 12.958]]}, "run_times": ["melt and quench of 2 cells with the learned potential PET-MAD, 64 runs (163 atoms): 2,043 to 5,865 s each on 4 vCPUs (AMD EPYC, Intel Xeon).", "r²SCAN relaxation, 128 runs (163 atoms): 87 to 713 s each on 16 vCPUs (AMD EPYC, Intel Xeon).", "HSE06 single point, 4 runs (163 atoms): 634 to 851 s each on 16 vCPUs (AMD EPYC, Intel Xeon)."]}